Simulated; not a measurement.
{"formula": "C18H20N2", "space_group": "P2_1/c", "property": "orbital make-up of the electronic states", "method": {"name": "r²SCAN+rVV10, with Löwdin's projections of the states", "program": "our DFT code", "known_error": "In our tests on 61 crystals, our DFT code and VASP agreed within 0.05 eV on a centre and 1 point on a share nine times in ten, but another choice of orbitals often changes a share by 10 to 60% of itself, and typically moves a centre by 0.1 eV, or by 0.3 for an early metal's d and 0.7 for a metal's p."}, "notes": ["Our DFT code projects the states on free atoms' orbitals, made orthogonal by Löwdin's method, and our own script averages over energy, so counts and shares are approximate.", "A shell's centre is the mean energy of the middle 80% of its filled states, over all its element's atoms, and its marks are the means around their 10% and 90% points. Its count includes its share of the bonds, so a formally empty shell has one too.", "What a shell has below the lowest energy that is counted, as in the 2s bands of N, O and F, is left out, so its count can be short.", "Energies are from the valence-band top, and states are counted down to −12 eV. A shell may have gaps between its marks, so its centre is a mean and needn't be a level. Weight in a distant band can pull a mark far out, and the centre too.", "The shares of the highest filled and the lowest empty state are means over any states that are degenerate with them. Those within 0.3 eV can differ, since a flatter band nearby can outweigh that state.", "The rest of the states lies in shells that aren't named, such as most elements' outer s, or in no orbital, as between the atoms.", "The remaining notes are on the crystal's structure and ground state.", "In a crystal of molecules, the gap in r²SCAN+rVV10 was typically 35 to 45% narrower than by G₀W₀ in our tests."], "values": {"filled_shells": {"C 2p": {"electrons_per_atom": 2.9, "centre_eV": -4.38, "lower_mark_eV": -8.6, "upper_mark_eV": -0.8}, "H 1s": {"electrons_per_atom": 0.7, "centre_eV": -5.03, "lower_mark_eV": -9.0, "upper_mark_eV": -2.2}, "N 2p": {"electrons_per_atom": 3.6, "centre_eV": -2.57, "lower_mark_eV": -7.9, "upper_mark_eV": -0.1}}, "shares_within_0.3_eV_of_the_valence_band_top_percent": {"N 2p": 47, "C 2p": 38, "H 1s": 6, "the rest": 9}, "shares_within_0.3_eV_of_the_conduction_band_bottom_percent": {"C 2p": 68, "N 2p": 21, "H 1s": 6, "the rest": 4}, "shares_of_the_highest_filled_state_percent": {"C 2p": 44, "N 2p": 41, "H 1s": 7, "the rest": 8}, "shares_of_the_lowest_empty_state_percent": {"C 2p": 68, "N 2p": 20, "H 1s": 7, "the rest": 5}}, "structure": {"cell": {"a": 5.337, "b": 13.96, "c": 9.527, "beta": 105.42}, "sites": [["C", "4e", 0.0043, 0.1133, 0.1165], ["C", "4e", 0.0771, 0.0399, 0.2334], ["C", "4e", 0.1175, 0.0378, 0.7664], ["C", "4e", 0.1127, 0.2448, 0.4981], ["C", "4e", 0.1363, 0.7436, 0.0967], ["C", "4e", 0.1816, 0.1847, 0.1038], ["C", "4e", 0.2433, 0.6147, 0.4809], ["C", "4e", 0.3134, 0.6858, 0.5862], ["C", "4e", 0.3781, 0.5185, 0.9456], ["H", "4e", 0.0466, 0.0899, 0.6802], ["H", "4e", 0.1621, 0.0758, 0.8704], ["H", "4e", 0.1909, 0.688, 0.1785], ["H", "4e", 0.2526, 0.191, 0.4869], ["H", "4e", 0.2266, 0.5306, 1.0022], ["H", "4e", 0.3001, 0.0072, 0.7549], ["H", "4e", 0.3741, 0.1829, 0.1783], ["H", "4e", 0.3853, 0.561, 0.4733], ["H", "4e", 0.4184, 0.5891, 0.9053], ["H", "4e", 0.5078, 0.6863, 0.6591], ["N", "4e", 0.2983, 0.0488, 0.3264]], "relaxed_in": "r²SCAN+rVV10", "starting_structure": "a measured one from the Crystallography Open Database"}, "ground_state": {"method": "r²SCAN+rVV10", "program": "our DFT code", "energy_above_hull_meV_per_atom": 158, "magnetic_order": "none"}, "notes_on_the_results": {"notes": ["The remaining notes are on the crystal's structure and ground state.", "Its volume ends 6% smaller than in the measured structure from which it began. The calculation leaves out thermal and zero-point expansion."]}, "run_times": {"this_property": ["Our DFT code, r²SCAN+rVV10 single point with density of states (80 atoms, 45 k-points, 264-point k-mesh for the density of states): 1.8 min on 16 vCPUs (AMD EPYC)."]}}